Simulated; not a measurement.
{"film": "CoSi", "face": "CoSi(100)", "precursor": "CoCp(CO)2", "co_reactants": ["SiH4", "H2"], "abbreviations": {"CpH": "cyclopentadiene, C5H6", "Cp": "cyclopentadienyl, C5H5"}, "about": "A calculated cycle of thermal atomic layer deposition (ALD), in growth on one face of the film itself, so it says nothing of nucleation on another material. Its values are calculated, and use a measurement only where they say so. The precursor and the process may never have been tried, and volatility wasn't calculated. * marks an adsorbed species, (g) a gas and (s) a solid. Formulas show which atoms are joined, and no multiple bonds.", "caveat": "In rev-vdW-DF2's tests of this slab with Cl, CO and an adatom, a finer k-mesh than the energies' moved an energy of adsorption by up to 0.008 eV (0.5%), a wider cell (where the site was the same) by 0.005 eV (0.3%), and more held layers by 0.01 eV (0.7%), where the percentages are of those energies' mean size. The clean slab has no moment in rev-vdW-DF2, but r²SCAN+rVV10 has a magnetic state that is 20 meV an atom lower, which isn't used.", "series": ["Thermal ALD on CoSi(100) with SiH4 and then H2, in which the metal's precursor changes", "Thermal ALD on CoSi(100) from CoCp(CO)2, in which the co-reactant changes", "Thermal ALD from CoCp(CO)2 and SiH4 and then H2, in which the film or its face changes"], "conditions": "CoCp(CO)2 at 10 Pa for 2 s, then SiH4 at 100 Pa for 10 s, then H2 at 100 Pa for 10 s, each followed by 5 s in vacuum.", "method": {"slab": "The slab was cut from the crystal at rev-vdW-DF2's lattice (a = 4.419 Å), and is 7.5 Å thick, with its lowest 50% of atoms held and Co and Si outermost. In rev-vdW-DF2 it had the lowest surface energy, by only 1 to 3%, of 29 endings of 6 low-index faces that aren't polar, each in its smallest cell, at chemical potentials midway between those of the film's equilibria with its two neighbouring solids.", "dft": "Plane-wave PAW DFT in our DFT code. Each adsorbed fragment and each step was calculated alone on a slab about 11 to 14 Å wide. Learned potentials proposed poses and paths, and rev-vdW-DF2 gave the structures and the adsorbates' harmonic vibrations. r²SCAN+rVV10, optB88-vdW and RPBE are single points on those. optB88-vdW is close kin to rev-vdW-DF2, so their agreement shows little. RPBE has no dispersion, and can leave a molecule unbound on those structures, which acts as a false barrier to its landing, so its kinetics means little for bulky precursors. r²SCAN+rVV10 would make this slab a magnet, so for states with a moment it ran without spin, and rev-vdW-DF2's change with spin was added. ", "network": "The steps were listed by rule: the loss of each ligand, the scissions of small fragments, chosen transfers of H and of ligands, and the ways to volatile products. A step outside that list may be faster. A metal complex or silane that any of our cycles doses is taken only in the pose in which it lands, even where a step makes it on the face. Some have a form that is lower by 0.2 to about 2 eV, so such a step can be far too slow. A larger ligand breaks down only by the one or two routes that a rough search with the learned potential PET-MAD found easiest, and takes H in one order. That choice matters: for one Ru precursor, adding other cycles' carbon fragments cut the growth 7 to 600 times, and the precursor's own deposition thousands of times.", "rates": "Harmonic transition-state theory, on the adsorbates' own modes less a saddle's lowest, with those under 50 cm⁻¹ raised to that, and ideal gases with their full entropy. There's no tunnelling, and equivalent paths count once. Diffusion and a molecule's landing in its adsorbed state are assumed to have no barrier. An atom joins or leaves a solid, with no barrier, as a bare adatom. On a flat face a lone one usually lies well above the solid, so the last ligand may leave more easily at a real step or island. A metal atom can also do so with one of the face's O, as at a kink, and in a further run with one halogen. Either can give etching, which may or may not be real. Where DFT's layers of a compound film's own elements, or of Al or Zn, gather into islands, atoms also pass straight between those and the solids, which can speed etching as well as growth, though a step's values are a lone adatom's. Other atoms first have to leave theirs.", "simulation": "Our own mean-field rate equations, with 15 sites a nm² and nothing fitted to measurements, ran from the clean face for up to 100 cycles. Residues can go on building up for thousands, so even a growth that isn't marked as still changing may later fall, or stop. By-products never return, one with a metal, Si or B but no C or H leaves no faster than its vapour pressure in that functional allows (where it isn't also a reactant, and the calculated solids and 100 Pa of O2 can make it up; RPBE's is often many powers of ten above the others', and can give false etching), and the face keeps its structure. In a cycle, residues stay on top and block the face, and a solid that their chemical potentials favour is only noted. The precursor was also run by itself, on the steps that all its cycles on this face share, and once more with its metal's carbides, nitrides, oxides and phosphides free to grow and one atomic layer of the film within reach. Any carbon of its own can also become graphite, with no barrier, in a third such run, and in no other. In those three its own O, and its N except on a nitride, are crowded as its other fragments are. No other solid has a surface of its own, so the model can miss the growth of an oxide that ends a real window. The cycles ended sooner only where they repeated exactly, or were very slow to integrate. Any others are marked as still changing if their deposit varied by over 5% plus 0.005 atoms a nm² in the last 30, unless they swing. A swing's mean can depend on the time steps. The metal and each calculated compound of the film's two elements can grow, with no barrier to nucleation or to mixing, though a bare metal atom reaches a compound only through its pure solid, and one atomic layer of the earlier film can react in each cycle, or in the whole of a reactant's run by itself. Many windows rest on that depth. Si or B that nothing takes up stays adsorbed, so its dose limits itself by assumption. Bare foreign adatoms that are under 1e-20 a site name no solid, unless the face also holds islands of them, or bare carbon chains.", "crowding": "A fragment's binding weakens as in DFT's layers of it, or of one with the same two or more atoms other than H, and steeply beyond the densest, which a small cell can make too sharp for a large ligand. Any other, and NH3, is raised by the layer's spreading pressure times its van der Waals footprint, and if it's volatile by at most its binding. Any attraction in DFT's layers is left out, unless single atoms gather into islands. A gas with a calculated vapour pressure counts as volatile above 1e-4 Pa, a sharp switch that can itself start or stop the growth. Only this cycle's own layers lend their curves, so another cycle on this face may crowd the same fragment differently. A molecule that may lie on top of the layer takes almost no room, so one that evaporates slowly can pile up past a layer. A metal complex's saddle is raised as its reactants are, and any other by the mean of its two sides. There are no hydrogen bonds between unlike species, so NH3 and H2O are hindered too much. In 5678 of our rev-vdW-DF2 calculations of a fragment or a saddle in a layer of another, made after this rule was chosen, the mean rise was 0.52 eV, and 0.80 eV by this rule, whose mean error was 0.50 eV (77% of the rises' mean size). 40% of those layers were of O, CO, Cl or F, and 75% on pure metals. A full layer can jam, since a step's products need their whole size in it, which can give a false lack of growth. Growth can be very sensitive to those sizes: making one residue 7% smaller cut one cycle's a hundredfold, and giving fragments that differ only in H their own sizes, in place of one, moved some onsets by over 200 K, in several functionals alike. The model also assumes that H crowds only H, that bare metal atoms crowd only each other, that a co-reactant's own O, N, halogen, Si, B, Al or Zn species crowd only each other (but for O beside a halide or oxide precursor), and that all the rest crowd each other. In DFT's layers those groups do crowd each other. The assumption stands in for a real layer's defects and for reactions on top of it, so the groups' amounts can add up to more than a real face holds. One further run has a single group. Where a layer was calculated in two cells, and its lone fragment binds more strongly in the wider one than in the narrower, that gain is left out, as is any smaller repulsion."}, "checks_against_measurements": ["This model missed our pass mark against published processes (70% of each outcome right, and temperatures within 50 K, better than guessing their median and 75% in order). So did an earlier version, whose cases guided its changes. It ran at its own doses, on flat faces, and is fitted to no case, but wasn't built blind to any. Growth counted, self-limited or not, at any temperature that the paper tried, unless one foreign solid stayed favoured. The figures are rev-vdW-DF2's. Its new cases are too few for a pass. Of 6 processes that grew the metal, it grew it in 3, but all of those are just old cases with one more dose. In 6 that grew an oxide or a nitride, it grew no metal, but nothing else either. For 7 precursors, its temperatures of decomposition were a mean 219 K from the published ones (42% of the absolute temperature; +162 K with its sign), or 120 K (23%; +40 K) if their carbon can become graphite, against 85 K for guessing their median. Many of the published ones are only upper bounds, and one is disputed. On the old cases, which are no test of the changes, it grew the metal in 19 of the 24 that did (RPBE in 4, and rev-vdW-DF2 in 2 if every adsorbate crowds every other), and wrongly in 3 of the 11 that didn't. It was off by 78 K (16%; +58 K) in 18 lowest reported temperatures of growth, against 47 K for guessing, and by 267 K (50%; +255 K) in 8 of decomposition, or 126 K (24%; +37 K) with graphite, against 86 K. Temperatures outside 50 to 650 °C count as those ends, and without graphite 9 of the 15 precursors didn't decompose below 650 °C. Most of the processes that grew the metal burn the ligands of Ru, Rh or Ir, and none confirms the model's growth from a chloride, or of a silicide or an aluminide.", "Against the tabulated enthalpies of 26 whole reactions of 12 precursors (halides, carbonyls and RuO₄), for each molecule of precursor, the mean absolute error was 1.57 eV (47% of the mean size) in rev-vdW-DF2, 1.59 (47%) in r²SCAN+rVV10, 1.94 (57%) in optB88-vdW and 1.76 (52%) in RPBE. Every one was too far uphill in every method, so the methods' spread doesn't show this error. VASP repeated three of them in all but RPBE, and was a further 0.05 to 0.36 eV uphill (2% to 13% of the error). In rev-vdW-DF2, 93 differences between them of over 0.3 eV (5.1 on average) were 15% off, and 95% had the right sign. So rev-vdW-DF2 missed our pass mark (0.5 eV and 15%). For 3 that burn two precursors' ligands, the mean absolute error was 5.53 eV (8.9% of the mean size) in rev-vdW-DF2, 4.46 (7.1%) in r²SCAN+rVV10, 5.67 (9.1%) in optB88-vdW and 4.88 (7.8%) in RPBE. So rev-vdW-DF2 missed our pass mark (the same).", "Against 15 barriers of small molecules on Ru, Rh, Ir and NiAl, derived from measurements (three are those of functionals that match molecular beams, one of them RPBE), the mean absolute error was 0.41 eV (46% of the mean size) in rev-vdW-DF2, 0.50 (55%) in r²SCAN+rVV10, 0.35 (39%) in optB88-vdW and 0.16 (18%) in RPBE. On average rev-vdW-DF2 put the 7 from the gas 0.56 eV (77%) too low, the 5 splittings on the surface 0.29 eV (31%) too low and the 3 recombinations 0.28 eV (22%) too high. In rev-vdW-DF2, 29 differences between them of over 0.2 eV (0.87 on average) were 58% off, and 86% had the right sign. So rev-vdW-DF2 missed our pass mark (0.2 eV and 25%, with differences under 50% off and 85% right in sign). RPBE met it. Trends between faces are barely tested. No measured case had a halogen, a precursor or a large ligand, or was on Mo or a silicide.", "Against 9 binding energies of H, O and small molecules on Ru, Rh and Ir, derived from measurements, the mean absolute error was 0.33 eV (29% of the mean size) in rev-vdW-DF2, 0.49 (43%) in r²SCAN+rVV10, 0.33 (29%) in optB88-vdW and 0.29 (25%) in RPBE. In rev-vdW-DF2, all of them were too strong. RPBE's error is mostly that of NH₃ and two alkanes, which it binds too weakly or not at all. In rev-vdW-DF2, 7 differences between them of over 0.2 eV (0.61 on average) were 25% off, and 100% had the right sign. So rev-vdW-DF2 missed our pass mark (0.2 eV and 25%, with differences under 50% off and 85% right in sign). Trends between faces are barely tested. No measured case had a halogen, a precursor or a large ligand, or was on Mo or a compound."], "this_network": {"fragments": 74, "steps": {"with a saddle": 97, "with no saddle on their lowest proposed path": 4, "with an estimated top": 2}, "layers": 16}, "how_steps_are_given": "Each functional's list is the reaction energy and the barrier (electronic, in eV), and log10 of the rate constant per second at 200, 300 and 400 °C. All are for the bare face, and count from reactants that lie apart, so crowding changes them. A rate is the constant times each reactant's coverage, and a landing's is for one site at its dose's pressure. The bonds and the prefactor are rev-vdW-DF2's, and the prefactor goes with the electronic barrier at 300 °C. The lists of fastest steps rank only scissions, chosen transfers and desorption, and not additions or most other reverse steps, which may be faster.", "cycle": {"simulation": "rev-vdW-DF2's at 350 °C", "outcome": "self-limited growth, off the film's composition, with solid SiC favoured", "its last cycle's balance for each Co atom, to two figures, without traces but with side reactions, which an endless supply of gas can make huge": "CoCp(CO)2(g) + 2 SiH4(g) → CoSi2(s) + 0.7 CpH(g) + 0.13 C2H4(g) + 0.45 C2H2(g) + 2 CO(g) + 3 H2(g) + 0.29 CH4(g)", "route": "One closed route along that cycle's net flows, for one unit of CoSi2. Others run beside it, so its net reaction needn't be the balance. On balance this route takes up no H2.", "net": {"reaction": "CoCp(CO)2(g) + 2 SiH4(g) → CoSi2(s) + CpH(g) + 2 CO(g) + 7/2 H2(g)", "electronic energy, and free energy at 200, 300 and 400 °C with each gas at 1 bar, in eV": {"rev-vdW-DF2": [-0.04, -2.21, -2.62, -3.04], "r²SCAN+rVV10": [0.06, -2.11, -2.53, -2.94], "optB88-vdW": [0.2, -1.96, -2.38, -2.8], "RPBE": [0.23, -1.94, -2.35, -2.77]}, "agreement": "The functionals agree on the sign at 300 °C, where they differ by up to 0.27 eV, or 11% of its mean size.", "by_other_methods": {"about": "Enthalpy at 298 K, partly from measurement. The gases and the solid's free atoms are in each method, in Gaussians, with rev-vdW-DF2's vibrations. The atoms condense by their elements' measured enthalpies of sublimation (CRC Handbook, 2000), and a compound forms from its elements in rev-vdW-DF2. It has no spin–orbit coupling, whose lowering of a heavy atom would put deposition further downhill. No rate or simulation uses it. Against the tabulated enthalpies of 12 reductions of gaseous halides and oxides by H₂, the mean absolute error was 0.46 eV (20% of the mean size) in ωB97M-V, 0.55 (23%) in ωB97M(2) and 0.35 (15%) in CCSD(T). So ωB97M-V missed our pass mark (0.5 eV and 15%). On the 26 reactions by which the slabs' methods were checked, the mean absolute error was 0.72 eV (21% of the mean size) in ωB97M-V, 0.85 (25%) in ωB97M(2) and 0.32 (9.4%) in CCSD(T). On the 3 that burn ligands, the mean absolute error was 1.68 eV (2.7% of the mean size) in ωB97M-V, 1.68 (2.7%) in ωB97M(2) and 0.32 (2.1%) in CCSD(T) (on the 1 that gave a value). No scored case had Rh or Ir. The double hybrid ωB97M(2) can break down on Ni and Co complexes: it gives 4.0 eV for Ni(CO)4 → Ni + 4 CO, over twice CCSD(T)'s 1.9. No scored case had Co.", "enthalpy_at_25_°C_eV": {"ωB97M-V": -1.83, "ωB97M(2)": 1.19}}}, "doses": [{"dose": "CoCp(CO)2", "sum": "CoCp(CO)2(g) → Co(cyclo[CCHCHCHCH])* + 2 CO(g) + 1/2 H2(g)", "steps": [{"step": "CoCp(CO)2(g) → CoCp(CO)2*", "rev-vdW-DF2": [-2.22, 0.0, 3.8, 3.7, 3.7], "r²SCAN+rVV10": [-2.5, 0.0, 3.8, 3.7, 3.7], "optB88-vdW": [-2.27, 0.0, 3.8, 3.7, 3.7], "RPBE": [-0.79, 0.0, 3.8, 3.7, 3.7]}, {"step": "CoCp(CO)2* → CoCp(CO)* + CO*", "rev-vdW-DF2": [-1.27, 0.24, 10.6, 10.9, 11.2], "r²SCAN+rVV10": [-1.41, 0.32, 9.7, 10.2, 10.6], "optB88-vdW": [-1.16, 0.36, 9.3, 9.9, 10.3], "RPBE": [-1.19, 0.53, 7.5, 8.4, 9.0], "bonds_at_the_saddle": "Co–C 2.40 Å", "log10_prefactor": 13.1}, {"step": "CoCp(CO)* → Co(Cp)* + CO*", "rev-vdW-DF2": [-0.64, 0.2, 10.7, 11.0, 11.3], "r²SCAN+rVV10": [-0.68, 0.31, 9.5, 10.0, 10.4], "optB88-vdW": [-0.66, 0.2, 10.6, 11.0, 11.3], "RPBE": [-0.76, 0.36, 8.9, 9.6, 10.1], "bonds_at_the_saddle": "Co–C 2.27 Å", "log10_prefactor": 12.8}, {"step": "Co(Cp)* → Co(cyclo[CCHCHCHCH])* + H*", "rev-vdW-DF2": [0.63, 0.87, 4.4, 5.8, 6.8], "r²SCAN+rVV10": [0.63, 0.87, 4.5, 5.9, 6.9], "optB88-vdW": [0.67, 0.96, 3.6, 5.1, 6.2], "RPBE": [0.76, 1.04, 2.7, 4.4, 5.6], "bonds_at_the_saddle": "C–H 1.75 Å", "log10_prefactor": 13.5}, {"step": "CO* → CO(g)", "times": "2", "rev-vdW-DF2": [2.08, 2.08, -5.6, -1.9, 0.6], "r²SCAN+rVV10": [2.26, 2.26, -7.5, -3.5, -0.7], "optB88-vdW": [2.04, 2.04, -5.2, -1.6, 0.9], "RPBE": [1.72, 1.72, -1.7, 1.3, 3.4], "log10_prefactor": 16.4}, {"step": "2 H* → H2*", "times": "1/2", "rev-vdW-DF2": [-0.21, 0.22, 11.6, 12.0, 12.3], "r²SCAN+rVV10": [-0.26, 0.16, 12.2, 12.5, 12.7], "optB88-vdW": [-0.2, 0.26, 11.1, 11.6, 11.9], "RPBE": [-0.21, 0.26, 11.1, 11.6, 11.9], "bonds_at_the_saddle": "H–H 1.97 Å", "log10_prefactor": 13.9}, {"step": "H2* → H2(g)", "times": "1/2", "rev-vdW-DF2": [0.66, 0.66, 8.5, 9.6, 10.3], "r²SCAN+rVV10": [0.83, 0.83, 6.6, 8.0, 9.0], "optB88-vdW": [0.59, 0.59, 9.2, 10.2, 10.8], "RPBE": [0.44, 0.44, 10.8, 11.5, 11.9], "log10_prefactor": 15.3}]}, {"dose": "SiH4", "sum": "Co(cyclo[CCHCHCHCH])* + 2 SiH4(g) → CoSi2(s) + cyclo[CCCHCHCH]* + 9/2 H2(g)", "steps": [{"step": "Co(cyclo[CCHCHCHCH])* → Co* + cyclo[CCHCHCHCH]*", "note": "Its lowest proposed path had no saddle. Any further barrier is the height of a pose on that path over the lowest one.", "rev-vdW-DF2": [1.32, 2.02, -6.6, -2.8, -0.1], "r²SCAN+rVV10": [1.53, 2.31, -9.6, -5.3, -2.3], "optB88-vdW": [1.29, 1.92, -5.5, -1.9, 0.6], "RPBE": [1.28, 1.76, -3.8, -0.5, 1.9], "log10_prefactor": 15.0}, {"step": "cyclo[CCHCHCHCH]* → cyclo[CCCHCHCH]* + H*", "rev-vdW-DF2": [0.58, 0.73, 7.0, 8.0, 8.8], "r²SCAN+rVV10": [0.56, 0.69, 7.5, 8.4, 9.1], "optB88-vdW": [0.7, 0.89, 5.3, 6.6, 7.6], "RPBE": [0.79, 1.02, 3.9, 5.5, 6.6], "bonds_at_the_saddle": "C–H 1.80 Å", "log10_prefactor": 14.5}, {"step": "SiH4(g) → SiH4*", "times": "2", "rev-vdW-DF2": [-1.07, 0.0, 5.2, 5.1, 5.1], "r²SCAN+rVV10": [-1.32, 0.0, 5.2, 5.1, 5.1], "optB88-vdW": [-0.95, 0.0, 5.2, 5.1, 5.1], "RPBE": [-0.51, 0.0, 5.2, 5.1, 5.1]}, {"step": "SiH4* → SiH3* + H*, with no saddle by assumption", "times": "2", "note": "Many starts of SiH4* fell apart as they relaxed on the learned potential PET-MAD, so the simulation lets it split and rejoin with no saddle, beside any path that has one. DFT didn't test that.", "reaction_energy_eV": {"rev-vdW-DF2": -0.36, "r²SCAN+rVV10": -0.41, "optB88-vdW": -0.27, "RPBE": -0.25}}, {"step": "SiH3* → SiH2* + H*", "times": "2", "rev-vdW-DF2": [0.04, 0.2, 11.6, 11.9, 12.1], "r²SCAN+rVV10": [-0.02, 0.16, 12.1, 12.3, 12.5], "optB88-vdW": [0.09, 0.25, 11.1, 11.5, 11.8], "RPBE": [0.06, 0.18, 11.8, 12.1, 12.3], "bonds_at_the_saddle": "Si–H 2.28 Å", "log10_prefactor": 13.7}, {"step": "SiH2* → SiH* + H*", "times": "2", "rev-vdW-DF2": [0.24, 0.24, 11.4, 11.8, 12.0], "r²SCAN+rVV10": [0.4, 0.4, 9.8, 10.5, 11.0], "optB88-vdW": [0.25, 0.25, 11.4, 11.8, 12.0], "RPBE": [0.24, 0.24, 11.3, 11.7, 11.9], "bonds_at_the_saddle": "Si–H 2.51 Å", "log10_prefactor": 13.9}, {"step": "SiH* → Si* + H*", "times": "2", "rev-vdW-DF2": [-0.04, 0.01, 12.9, 12.9, 13.0], "r²SCAN+rVV10": [-0.05, 0.0, 13.0, 13.1, 13.1], "optB88-vdW": [-0.04, 0.03, 12.7, 12.8, 12.8], "RPBE": [-0.05, 0.02, 12.9, 12.9, 13.0], "bonds_at_the_saddle": "Si–H 2.17 Å", "log10_prefactor": 13.1}, {"step": "2 H* → H2*", "times": "9/2", "values": "as above"}, {"step": "H2* → H2(g)", "times": "9/2", "values": "as above"}, {"step": "Co* → Co(s)", "note": "r²SCAN+rVV10's energy is left out, since the adatom's borrowed change with spin wouldn't cancel against the solid's own. That functional's simulation still uses it.", "reaction_energy_eV": {"rev-vdW-DF2": -1.12, "optB88-vdW": -1.08, "RPBE": -0.96}}, {"step": "1/2 Co(s) + Si* → 1/2 CoSi2(s)", "times": "2", "reaction_energy_eV": {"rev-vdW-DF2": -0.59, "r²SCAN+rVV10": -0.55, "optB88-vdW": -0.58, "RPBE": -0.57}}]}, {"dose": "H2", "sum": "cyclo[CCCHCHCH]* + 3/2 H2(g) → CpH(g)", "steps": [{"step": "H2(g) → H2*", "times": "3/2", "rev-vdW-DF2": [-0.66, 0.0, 5.8, 5.7, 5.7], "r²SCAN+rVV10": [-0.83, 0.0, 5.8, 5.7, 5.7], "optB88-vdW": [-0.59, 0.0, 5.8, 5.7, 5.7], "RPBE": [-0.44, 0.0, 5.8, 5.7, 5.7]}, {"step": "H2* → 2 H*", "times": "3/2", "rev-vdW-DF2": [0.21, 0.43, 9.6, 10.2, 10.7], "r²SCAN+rVV10": [0.26, 0.42, 9.6, 10.3, 10.7], "optB88-vdW": [0.2, 0.46, 9.2, 9.9, 10.4], "RPBE": [0.21, 0.47, 9.1, 9.8, 10.4], "bonds_at_the_saddle": "H–H 1.97 Å", "log10_prefactor": 14.0}, {"step": "cyclo[CCCHCHCH]* + H* → cyclo[CCHCHCHCH]*", "rev-vdW-DF2": [-0.58, 0.15, 11.4, 11.7, 11.9], "r²SCAN+rVV10": [-0.56, 0.13, 11.6, 11.9, 12.1], "optB88-vdW": [-0.7, 0.19, 11.0, 11.4, 11.7], "RPBE": [-0.79, 0.23, 10.6, 11.0, 11.3], "bonds_at_the_saddle": "C–H 1.80 Å", "log10_prefactor": 13.1}, {"step": "cyclo[CCHCHCHCH]* + H* → (Cp)*", "rev-vdW-DF2": [-0.32, 0.8, 5.6, 7.0, 8.0], "r²SCAN+rVV10": [-0.24, 0.79, 5.6, 7.0, 8.0], "optB88-vdW": [-0.4, 0.93, 4.2, 5.8, 7.0], "RPBE": [-0.44, 1.02, 3.2, 5.0, 6.3], "bonds_at_the_saddle": "C–H 1.81 Å", "log10_prefactor": 14.0}, {"step": "(Cp)* + H* → CpH*", "rev-vdW-DF2": [-0.14, 0.53, 7.3, 8.3, 9.0], "r²SCAN+rVV10": [-0.14, 0.51, 7.5, 8.5, 9.2], "optB88-vdW": [-0.1, 0.58, 6.8, 7.9, 8.7], "RPBE": [-0.08, 0.54, 7.3, 8.3, 9.0], "bonds_at_the_saddle": "C–H 1.67 Å", "log10_prefactor": 13.0}, {"step": "CpH* → CpH(g)", "rev-vdW-DF2": [1.57, 1.57, 2.5, 5.3, 7.2], "r²SCAN+rVV10": [1.76, 1.76, 0.5, 3.6, 5.7], "optB88-vdW": [1.49, 1.49, 3.4, 6.0, 7.8], "RPBE": [0.34, 0.34, 13.0, 13.1, 13.1], "log10_prefactor": 19.1}]}]}, "competing_reactions": {"fastest_steps_of_each_reactant_and_ligand": {"CoCp(CO)2*": [{"step": "CoCp(CO)2* → Co(cyclo[CCHCHCHCH])(CO)2* + H*", "rev-vdW-DF2": [-0.24, 0.12, 12.7, 12.7, 12.7], "r²SCAN+rVV10": [-0.3, 0.07, 13.0, 13.1, 13.0], "optB88-vdW": [-0.17, 0.24, 11.4, 11.6, 11.8], "RPBE": [-0.13, 0.34, 10.4, 10.8, 11.1], "bonds_at_the_saddle": "C–H 1.51 Å", "log10_prefactor": 13.7}, {"step": "CoCp(CO)2* → CoCp(CO)* + CO*", "values": "as above"}, {"step": "CoCp(CO)2* → Co(CO)2* + (Cp)*", "note": "Its lowest proposed path only rose, with no saddle, so the barrier is a lower bound for that path.", "rev-vdW-DF2": [-0.47, 0.7, 6.1, 7.2, 8.1], "r²SCAN+rVV10": [-0.35, 0.83, 4.7, 6.1, 7.1], "optB88-vdW": [-0.43, 0.66, 6.5, 7.5, 8.3], "RPBE": [-0.38, 0.86, 4.4, 5.9, 6.9], "log10_prefactor": 13.4}, {"step": "CoCp(CO)2* → CoCp(CO)2(g)", "rev-vdW-DF2": [2.22, 2.22, -4.8, -0.8, 2.0], "r²SCAN+rVV10": [2.5, 2.5, -7.7, -3.2, -0.1], "optB88-vdW": [2.27, 2.27, -5.3, -1.2, 1.6], "RPBE": [0.79, 0.79, 10.5, 11.8, 12.7], "log10_prefactor": 18.7}], "SiH4*": [{"step": "SiH4* → SiH3* + H*", "rev-vdW-DF2": [-0.36, 0.09, 12.0, 12.1, 12.2], "r²SCAN+rVV10": [-0.41, 0.17, 11.1, 11.4, 11.6], "optB88-vdW": [-0.27, 0.07, 12.2, 12.3, 12.4], "RPBE": [-0.25, 0.11, 11.7, 11.9, 12.0], "bonds_at_the_saddle": "Si–H 1.93 Å", "log10_prefactor": 12.9}, {"step": "SiH4* → SiH4(g)", "rev-vdW-DF2": [1.07, 1.07, 4.8, 6.7, 8.0], "r²SCAN+rVV10": [1.32, 1.32, 2.1, 4.5, 6.1], "optB88-vdW": [0.95, 0.95, 6.0, 7.7, 8.9], "RPBE": [0.51, 0.51, 10.7, 11.6, 12.1], "log10_prefactor": 16.1}], "H2*": [{"step": "H2* → 2 H*", "values": "as above"}, {"step": "H2* → H2(g)", "values": "as above"}], "(Cp)*": [{"step": "(Cp)* → cyclo[CCHCHCHCH]* + H*", "rev-vdW-DF2": [0.32, 1.12, 2.5, 4.3, 5.6], "r²SCAN+rVV10": [0.24, 1.03, 3.4, 5.1, 6.2], "optB88-vdW": [0.4, 1.32, 0.3, 2.5, 4.0], "RPBE": [0.44, 1.47, -1.2, 1.2, 3.0], "bonds_at_the_saddle": "C–H 1.81 Å", "log10_prefactor": 14.1}, {"step": "(Cp)* → CHCHCHCHCH*", "rev-vdW-DF2": [0.24, 1.07, 2.2, 4.1, 5.4], "r²SCAN+rVV10": [0.14, 1.08, 2.1, 4.0, 5.4], "optB88-vdW": [0.25, 1.09, 2.0, 3.9, 5.3], "RPBE": [0.38, 1.15, 1.4, 3.4, 4.8], "bonds_at_the_saddle": "C–C 2.30 Å", "log10_prefactor": 13.5}], "CO*": [{"step": "CO* → CO(g)", "values": "as above"}, {"step": "CO* → C* + O*", "rev-vdW-DF2": [1.45, 2.74, -16.5, -11.6, -8.1], "r²SCAN+rVV10": [1.52, 2.84, -17.6, -12.5, -8.9], "optB88-vdW": [1.36, 2.79, -17.1, -12.0, -8.5], "RPBE": [2.04, 3.03, -19.7, -14.2, -10.3], "bonds_at_the_saddle": "C–O 1.86 Å", "log10_prefactor": 12.5}]}, "the_precursor_alone": {"about": "One dose and purge of the precursor on the clean face at 400 °C, in rev-vdW-DF2's simulation.", "gases_given_off_less_taken_up_per_nm2": {"CO(g)": 8.4, "CoCp(CO)2(g)": -4.2, "H2(g)": 3.5, "C2H2(g)": 2.4}, "left_on_each_nm2": {"CHCHC*": 3.2, "C2*": 1.1, "cyclo[CCCHCHCH]*": 0.4, "CHCHCCCH*": 0.35, "CHCHCHC*": 0.14}, "one_of_its_routes": "CoSi(s) + CoCp(CO)2(g) → Co2Si(s) + C2H2(g) + CHCHC* + 2 CO(g) + 1/2 H2(g)", "steps": [{"step": "CoCp(CO)2(g) → CoCp(CO)2*", "values": "as above"}, {"step": "CoCp(CO)2* → CoCp(CO)* + CO*", "values": "as above"}, {"step": "CoCp(CO)* → Co(Cp)* + CO*", "values": "as above"}, {"step": "Co(Cp)* → Co(cyclo[CCHCHCHCH])* + H*", "values": "as above"}, {"step": "Co(cyclo[CCHCHCHCH])* → Co* + cyclo[CCHCHCHCH]*", "values": "as above"}, {"step": "cyclo[CCHCHCHCH]* → cyclo[CCCHCHCH]* + H*", "values": "as above"}, {"step": "cyclo[CCCHCHCH]* → CHCHCCCH*", "rev-vdW-DF2": [0.08, 1.25, 0.6, 2.8, 4.4], "r²SCAN+rVV10": [0.0, 1.3, 0.1, 2.4, 4.0], "optB88-vdW": [0.1, 1.31, 0.0, 2.4, 4.0], "RPBE": [0.04, 1.34, -0.3, 2.1, 3.8], "bonds_at_the_saddle": "C–C 2.25 Å", "log10_prefactor": 13.9}, {"step": "CHCHCCCH* → CHCHC* + CHC*", "rev-vdW-DF2": [0.75, 1.19, 1.1, 3.3, 4.8], "r²SCAN+rVV10": [0.73, 1.21, 0.9, 3.1, 4.7], "optB88-vdW": [0.63, 1.11, 2.0, 4.0, 5.4], "RPBE": [0.61, 1.19, 1.1, 3.3, 4.8], "bonds_at_the_saddle": "C–C 2.17 Å", "log10_prefactor": 13.8}, {"step": "CHC* + H* → C2H2*", "rev-vdW-DF2": [-0.6, 0.18, 10.6, 10.9, 11.1], "r²SCAN+rVV10": [-0.57, 0.17, 10.8, 11.1, 11.3], "optB88-vdW": [-0.53, 0.3, 9.3, 9.9, 10.3], "RPBE": [-0.45, 0.52, 7.1, 8.0, 8.7], "bonds_at_the_saddle": "C–H 1.78 Å", "log10_prefactor": 12.5}, {"step": "C2H2* → C2H2(g)", "rev-vdW-DF2": [2.07, 2.07, -4.1, -0.4, 2.2], "r²SCAN+rVV10": [2.26, 2.26, -6.2, -2.1, 0.7], "optB88-vdW": [1.93, 1.93, -2.7, 0.8, 3.2], "RPBE": [1.34, 1.34, 3.7, 6.0, 7.7], "log10_prefactor": 17.8}, {"step": "CO* → CO(g)", "times": "2", "values": "as above"}, {"step": "2 H* → H2*", "times": "1/2", "values": "as above"}, {"step": "H2* → H2(g)", "times": "1/2", "values": "as above"}, {"step": "Co* → Co(s)", "values": "as above"}, {"step": "2 CoSi(s) → Co2Si(s) + Si*", "reaction_energy_eV": {"rev-vdW-DF2": 0.94, "r²SCAN+rVV10": 0.9, "optB88-vdW": 0.84, "RPBE": 0.96}}, {"step": "Co(s) + Si* → CoSi(s)", "reaction_energy_eV": {"rev-vdW-DF2": -1.09, "r²SCAN+rVV10": -0.94, "optB88-vdW": -1.0, "RPBE": -1.05}}]}, "by_thermodynamics": {"about": "Each reactant's most favourable overall reaction by itself or with the film, whatever its rate, among the calculated solids and this network's gases, by rev-vdW-DF2's free energy at 300 °C.", "CoCp(CO)2": {"reaction": "3 CoSi(s) + CoCp(CO)2(g) → 2 Co2Si(s) + SiO2(s) + 23/4 C(s) + 5/4 CH4(g)", "electronic energy, and free energy at 200, 300 and 400 °C with each gas at 1 bar, in eV": {"rev-vdW-DF2": [-7.04, -6.59, -6.5, -6.4], "r²SCAN+rVV10": [-7.79, -7.34, -7.25, -7.15], "optB88-vdW": [-7.5, -7.05, -6.96, -6.86], "RPBE": [-5.27, -4.82, -4.73, -4.63]}, "agreement": "The functionals agree on the sign at 300 °C, where they differ by up to 2.52 eV, or 40% of its mean size."}, "SiH4": {"reaction": "CoSi(s) + SiH4(g) → CoSi2(s) + 2 H2(g)", "electronic energy, and free energy at 200, 300 and 400 °C with each gas at 1 bar, in eV": {"rev-vdW-DF2": [-0.4, -0.92, -1.02, -1.12], "r²SCAN+rVV10": [-0.43, -0.95, -1.04, -1.14], "optB88-vdW": [-0.32, -0.84, -0.93, -1.04], "RPBE": [-0.15, -0.67, -0.77, -0.87]}, "agreement": "The functionals agree on the sign at 300 °C, where they differ by up to 0.27 eV, or 29% of its mean size."}, "H2": "none"}, "decomposition_in_the_gas": {"method": "Single points in Gaussian bases in our DFT code, on PBE0-D3(BJ) structures, for the single steps that a search with the learned potential OrbMol-v2 found likeliest. Saddles have transition-state theory's rates, and bonds that break without one a ceiling, from rejoining at every collision. The rates are for 10 Pa of the vapour in 100 Pa of N2, and are forward ones alone, so less is lost where the products rejoin. Surfaces, chains and routes of several steps aren't counted, and can be far faster. Against 5 measured rates of silanes' and aluminium alkyls' eliminations at high pressure, the rates were off by a mean factor of 18.1 in ωB97M-V, 19.8 in PBE0-D3(BJ) and 86.0 in r²SCAN-D4. As free-energy barriers, in ωB97M-V, 8 differences between them of over 0.2 eV (0.68 on average) were 29% off, and 100% had the right sign. So ωB97M-V missed our pass mark (tenfold, with differences under 50% off and 85% right in sign). No transition metal's rate was checked, nor the slowing at low pressure. These rates aren't in the simulation.", "CoCp(CO)2": {"fastest_at_400_°C": "CoCp(CO)2 → CoCp(CO) + CO", "doubts": ["Some of these results are doubtful; see the notes after them."], "log10 of a ceiling on the calculated channels' forward rate per second at 200, 300 and 400 °C": {"ωB97M-V": [4.1, 5.4, 6.0], "PBE0-D3(BJ)": [2.8, 4.5, 5.5], "r²SCAN-D4": [-2.6, 1.0, 3.4], "ωB97M(2)": [-14.5, -8.8, -4.8], "CCSD(T)": [-1.1, 2.2, 4.2]}, "notes_on_the_results": {"doubts": ["The fastest channel, CoCp(CO)2 → CoCp(CO) + CO, needs a change of spin, so its real rate may be lower by many powers of ten.", "ωB97M-V's energy of CoCp(CO)2 → CoCp(CO) + CO is 66 kJ/mol below CCSD(T)'s 187 (both electronic), so the main value is unsure.", "The energy of CoCp(CO)2 → CoCp(CO) + CO by ωB97M(2) lies 108 kJ/mol outside the other functionals' 121 to 201 (all electronic). Either side may be wrong."]}}, "SiH4": {"fastest_at_400_°C": "SiH4 → SiH2 + H2", "doubts": ["This molecule is one of the check's. At 837 °C and high pressure, ωB97M-V's rate for single molecules is 7.4 times too slow."], "log10 of the calculated channels' forward rate per second at 200, 300 and 400 °C": {"ωB97M-V": [-13.9, -9.4, -6.3], "PBE0-D3(BJ)": [-14.8, -10.2, -6.9], "r²SCAN-D4": [-15.2, -10.5, -7.2], "ωB97M(2)": [-14.9, -10.2, -7.0], "CCSD(T)": [-14.4, -9.8, -6.7]}}, "H2": {"fastest_at_400_°C": "H2 → 2 H", "log10 of a ceiling on the calculated channels' forward rate per second at 200, 300 and 400 °C": {"ωB97M-V": [-39.8, -31.6, -25.8], "PBE0-D3(BJ)": [-38.0, -30.1, -24.5], "r²SCAN-D4": [-39.4, -31.3, -25.6], "ωB97M(2)": [-39.8, -31.6, -25.8], "CCSD(T)": [-40.2, -31.9, -26.1]}}}}, "simulated_growth": {"about": "Simulated every 25 °C. Growth is the metal's atoms a nm² in the last cycle, and counts from 0.15. It's unlimited, as in chemical vapour deposition, if it's over 30 or if a dose of the precursor by itself still deposits over a quarter as much after 200 to 1,900 s of it, on the shared steps, which lack any traps or routes that this cycle's add. That deposit may then still be changing, by tenfold or more. What one reactant deposits otherwise is named at about that share, and etching is a net loss of the metal. Such rates assume an endless supply of gas. Self-limited growth needn't be saturated, since the cycle may clear the residues that stop a reactant by itself. A window is where growth is self-limited, the metal's share of the deposit is within 9 at.% of the film's, the precursor doesn't go on depositing with its residues, and no foreign solid is named. One is named only if it's favoured at the end of every dose (in unlimited growth, of the precursor's), among the elements and the incomplete set of compounds, nearly all binary, that were calculated. The face also has to hold over one atom a nm² of each of its foreign elements, even if only in whole ligands, so a solid may be favoured within a window too. Of several, the one that gains most for each of its atoms is named, though another may be more stable. Where the cycles swing, and no solid passes that test in all of them, one that passes it in over half of them is named. All four functionals put every checked deposition from a halide, a carbonyl or RuO4 too far uphill, by about half of its enthalpy's mean size, so a lack of growth, or etching, may be false even where they agree.", "doubt": "Any metal from the precursor by itself grows at this compound face's rates, though it would soon cover the face, so such growth may be false. The precursor's carbon has no sink in the model's main runs, so any that stays shuts the face, and limits the growth by assumption. A lack of deposition by the precursor alone, or a window's upper end, is therefore no sign that it's stable. In the other limit, if its carbon can also become graphite with no barrier, which may be too easy, the precursor alone first goes on depositing at 425 °C in rev-vdW-DF2. Only bare C atoms and chains become graphite, so any other fragments can jam the face, and delay that by over 100 K.", "rev-vdW-DF2": {"outcomes": {"50 °C": "no growth of CoSi, with solid SiO2 favoured", "75 to 250 °C": "no growth of CoSi", "275 °C": "no growth of CoSi, with solid SiC favoured", "300 to 350 °C": "self-limited growth, off the film's composition, with solid SiC favoured", "375 to 575 °C": "self-limited growth, off the film's composition", "600 to 650 °C": "self-limited growth, off the film's composition; a dose converts or removes nearly all of the main solid within reach, so the amounts may depend on that assumed depth"}, "°C": [100, 150, 200, 250, 300, 350, 400], "Co in a cycle": [0, 0, 0, 0, 0.23, 2.7, 4.2], "Si in a cycle": [0, 0, 0, 0.0056, 0.47, 5.4, 8.4], "Co from the precursor alone, with no sink for its carbon": [0, 0, 0, 0, 0.023, 0, 0], "Co from the precursor alone, if its residues can form solids, and its carbon graphite, with no barrier": [0, 0, 0, 0, 0.025, 0, 0.0055], "C left in broken ligands by its first dose": [12, 9.6, 15, 18, 18, 17, 16], "at_275_°C_where_the_cycles_give_no_growth": {"left_on_each_nm2": {"Si*": 15, "Co(cyclo[CCHCHCHCH])*": 3.4}, "most_limiting_step": "Co(cyclo[CCHCHCHCH])* → Co* + cyclo[CCHCHCHCH]*, in the dose and purge of SiH4. Its barrier on the bare face is 2.02 eV. Made ten times faster both ways, it raises the growth a few cycles later from 0.036 to 0.26, the most of 28 tried that pile up no residue. Over the last 20 of 200 more cycles the mean growth is 0.26 with that haste, and 0.036 without. It makes a bare adatom, which real growth may not need."}}, "r²SCAN+rVV10": {"°C": [100, 150, 200, 250, 300, 350, 400], "Co in a cycle": [0, 0, 0, 0, 0], "Si in a cycle": [0, 0, 0, 0, 0], "Co from the precursor alone, with no sink for its carbon": [0, 0, 0, 0, 0, 0, 0.021], "Co from the precursor alone, if its residues can form solids, and its carbon graphite, with no barrier": [0, 0, 0, 0, 0, 0, 0.022], "where_the_layer_swings_from_cycle_to_cycle_so_that_the_last_ones'_mean_is_given": "400 °C", "C left in broken ligands by its first dose": [9.1, 12, 12, 14, 17, 17, 17], "at_350_°C_where_the_cycles_give_no_growth": {"left_on_each_nm2": {"Si*": 15, "Co(cyclo[CCHCHCHCH])*": 3.4}, "most_limiting_step": "Co(cyclo[CCHCHCHCH])* → Co* + cyclo[CCHCHCHCH]*, in the dose and purge of SiH4. Its barrier on the bare face is 2.31 eV. Made ten times faster both ways, it raises the growth a few cycles later from 0.045 to 0.35, the most of 27 tried that pile up no residue. Over the last 20 of 200 more cycles the mean growth is 0.36 with that haste, and 0.045 without. It makes a bare adatom, which real growth may not need."}}, "optB88-vdW": {"outcomes": {"50 to 75 °C": "no growth of CoSi", "100 to 125 °C": "no growth of CoSi, with solid SiC favoured", "150 °C": "no growth of CoSi", "175 to 225 °C": "no growth of CoSi, with solid SiC favoured", "250 °C": "no growth of CoSi", "275 to 325 °C": "self-limited growth, off the film's composition, with solid SiC favoured", "350 to 475 °C": "self-limited growth, off the film's composition", "500 to 550 °C": "self-limited growth, off the film's composition; the precursor by itself deposits more if its residues can form Co3C (which is unstable to its elements at 300 °C, and so stands for an impure film)", "575 to 650 °C": "self-limited growth, off the film's composition; a dose converts or removes nearly all of the main solid within reach, so the amounts may depend on that assumed depth; the precursor by itself deposits more if its residues can form Co3C (which is unstable to its elements at 300 °C, and so stands for an impure film)"}, "°C": [100, 150, 200, 250, 300, 350, 400], "Co in a cycle": [0, 0, 0, 0.026, 0.98, 4.0, 4.6], "Si in a cycle": [0, 0, 0, 0.053, 2.0, 7.9, 9.3], "Co from the precursor alone, with no sink for its carbon": [0, 0, 0, 0, 0.0051, 0, 0], "Co from the precursor alone, if its residues can form solids, and its carbon graphite, with no barrier": [0, 0, 0, 0, 0.0084, 0, 5.1], "C left in broken ligands by its first dose": [11, 7.9, 14, 17, 17, 16, 16], "at_250_°C_where_the_cycles_give_no_growth": {"left_on_each_nm2": {"Si*": 15, "Co(cyclo[CCHCHCHCH])*": 3.1, "Co(Cp)*": 0.27}, "most_limiting_step": "Co(cyclo[CCHCHCHCH])* → Co* + cyclo[CCHCHCHCH]*, in the dose and purge of SiH4. Its barrier on the bare face is 1.92 eV. Made ten times faster both ways, it raises the growth a few cycles later from 0.026 to 0.23, the most of 22 tried that pile up no residue. Over the last 20 of 200 more cycles the mean growth is 0.23 with that haste, and 0.026 without. It makes a bare adatom, which real growth may not need."}}, "RPBE": {"outcomes": {"50 to 75 °C": "no growth of CoSi", "100 to 125 °C": "no growth of CoSi, with solid SiO2 favoured", "150 °C": "self-limited growth, off the film's composition, with solid SiC favoured", "175 °C": "self-limited growth, off the film's composition, with solid SiO2 favoured", "200 °C": "self-limited growth, off the film's composition, with solid SiC favoured", "225 to 275 °C": "self-limited growth, off the film's composition", "300 °C": "self-limited growth, off the film's composition, with solid SiC favoured", "325 to 650 °C": "self-limited growth, off the film's composition"}, "°C": [100, 150, 200, 250, 300, 350, 400], "Co in a cycle": [0.0093, 0.3, 1.9, 2.6, 2.4, 2.9, 3.1], "Si in a cycle": [0.019, 0.59, 3.8, 5.2, 4.8, 5.7, 6.2], "Co from the precursor alone, with no sink for its carbon": [0.0062, 0, 0, 0.0054, 0.0059, 0.0053, 0.01], "Co from the precursor alone, if its residues can form solids, and its carbon graphite, with no barrier": [0.0062, 0, 0.0094, 0.024, 0, 2.9, 16], "C left in broken ligands by its first dose": [7.3, 6.8, 11, 12, 13, 13, 10], "at_125_°C_where_the_cycles_give_no_growth": {"left_on_each_nm2": {"Si*": 13, "CO*": 4.0, "cyclo[CCHCHCHCH]*": 0.41, "cyclo[CCCHCHCH]*": 0.075}}}, "rev-vdW-DF2, if every adsorbate crowds every other": {"50 to 75 °C": "no growth of CoSi", "100 to 225 °C": "no growth of CoSi, with solid C favoured", "250 to 350 °C": "no growth of CoSi, with solid SiC favoured", "375 to 400 °C": "no growth of CoSi, with solid C favoured", "425 °C": "no growth of CoSi", "450 to 475 °C": "self-limited growth; a dose converts or removes nearly all of the main solid within reach, so the amounts may depend on that assumed depth", "500 to 650 °C": "no growth of CoSi; the precursor by itself deposits more if its residues can form Co3C (which is unstable to its elements at 300 °C, and so stands for an impure film)"}}, "one_simulated_cycle": {"about": "Cycle 7 of rev-vdW-DF2's simulation at 350 °C, on each nm². Only the largest amounts are given.", "doses": [{"dose": "CoCp(CO)2", "gases_given_off_less_taken_up": {"CO(g)": 5.4, "CoCp(CO)2(g)": -2.7, "H2(g)": 1.6, "C2H2(g)": 1.0}, "left_after_its_purge": {"Si*": 13, "Co(cyclo[CCHCHCHCH])*": 2.0, "CHCHC*": 1.1, "cyclo[CCCHCHCH]*": 0.28, "C2*": 0.27, "CHCHCCCH*": 0.23}, "change_in_solids": {"CoSi(s)": 1.4, "CoSi2(s)": 0.11}}, {"dose": "SiH4", "gases_given_off_less_taken_up": {"H2(g)": 11, "SiH4(g)": -5.4, "C2H2(g)": 0.19, "CpH(g)": 0.0099}, "left_after_its_purge": {"Si*": 15, "CHCHC*": 1.6, "Co(cyclo[CCHCHCHCH])*": 1.0, "C2*": 0.64, "cyclo[CCCHCHCH]*": 0.52, "CHCHCCCH*": 0.43}, "change_in_solids": {"CoSi2(s)": 2.4, "CoSi(s)": -1.4}}, {"dose": "H2", "gases_given_off_less_taken_up": {"H2(g)": -4.8, "CpH(g)": 1.9, "CH4(g)": 0.78, "C2H4(g)": 0.35, "CH3CH2CH3(g)": 0.041, "cyclo[CH2CH2CH2CHCH](g)": 0.011, "C2H2(g)": 0.0086}, "left_after_its_purge": {"Si*": 14, "Co(cyclo[CCHCHCHCH])*": 0.81, "C2*": 0.25, "CHCHCHC*": 0.072, "CHCHC*": 0.071}, "change_in_solids": {"CoSi2(s)": 0.21}}]}, "simulated_window_up_to_400_°C": {"rev-vdW-DF2": "none", "r²SCAN+rVV10": "none", "optB88-vdW": "none", "RPBE": "none", "agreement": "No functional has one.", "rev-vdW-DF2, if every adsorbate crowds every other": "none", "self-limited growth, without the window's other conditions": {"rev-vdW-DF2": "300 to 400 °C", "r²SCAN+rVV10": "375 to 400 °C", "optB88-vdW": "275 to 400 °C", "RPBE": "150 to 400 °C"}}}